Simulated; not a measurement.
{"formula": "C20H4F10O6", "space_group": "P2_1/c", "property": "point defect", "of": {"defect": "F vacancy", "site": ["F", "4e", 0.0997, 0.0327, 0.6674]}, "method": {"name": "DD-RSH-CAM supercell at one k-point, with the atoms held where r²SCAN+rVV10 left them after a search in PBEsol, and corrected for its size", "program": "VASP 6.6.1, with our DFT code for the band gap and the permittivities, and pydefect 0.10.1 for the correction", "known_error": "Seven anion vacancies' levels were 0.2 eV from measured ones on average."}, "notes": ["Charges from +3 to −1 were calculated, in a supercell of 160 atoms whose images lie 11.6 Å apart. There, at one mean-value k-point, away from Γ, VASP relaxed eleven defect structures with PBEsol, and then, with r²SCAN+rVV10, the best at each charge that the defect held. A relaxation stops, often at its first step in the second functional, once it is predicted to gain under 4 meV more in the first or 8 meV in the second, and that gain is counted. One that runs out of steps may have up to 50 meV left. The size correction (after Kumagai and Oba) uses a static permittivity of 2.4 to 3.2 by axis. Of three sites it is on the one that is lowest at a charge of +1, by 0.25 and 2.66 eV in PBEsol. Its other charges were started only there, and on another site its levels may differ. Of the five sites that F has, only three were calculated.", "Only the nearest neighbours are listed, so longer bonds may be left out.", "In our tests on nine oxides of Zn, Cd or main-group metals, DD-RSH-CAM's gap was always wider than the measured one, by 0.7 eV on average. So this gap may be too wide, and levels may lie nearer one edge or both than is given.", "The remaining notes are on the crystal's structure and ground state.", "In a crystal of molecules, the gap in r²SCAN+rVV10 was typically 35 to 45% narrower than by G₀W₀ in our tests."], "caution": "Some of these results are doubtful; see the notes after them.", "structure": {"cell": {"a": 5.846, "b": 9.977, "c": 16.893, "beta": 108.88}, "sites": [["C", "4e", 0.0089, 0.187, 0.381], ["C", "4e", 0.0348, 0.0758, 0.3355], ["C", "4e", 0.1468, 0.1993, 0.8831], ["C", "4e", 0.2023, 0.0779, 0.2932], ["C", "4e", 0.3144, 0.1983, 0.8411], ["C", "4e", 0.3433, 0.1906, 0.2957], ["C", "4e", 0.3313, 0.6954, 0.4229], ["C", "4e", 0.409, 0.6732, 0.9564], ["C", "4e", 0.4746, 0.1878, 0.1784], ["C", "4e", 0.4674, 0.5618, 0.984], ["H", "4e", 0.1483, 0.6741, 0.4228], ["H", "4e", 0.4552, 0.6175, 0.4574], ["O", "4e", 0.2757, 0.1854, 0.1282], ["O", "4e", 0.3141, 0.6881, 0.3353], ["O", "4e", 0.4704, 0.6908, 0.2369], ["F", "4e", 0.0997, 0.0327, 0.6674], ["F", "4e", 0.1219, 0.0927, 0.9272], ["F", "4e", 0.1469, 0.6847, 0.0768], ["F", "4e", 0.2314, 0.5305, 0.7515], ["F", "4e", 0.4558, 0.0914, 0.8471]], "relaxed_in": "r²SCAN+rVV10", "starting_structure": "a measured one from the Crystallography Open Database"}, "values": {"host_band_gap_eV": 6.96, "stable_charges": [1, 0, -1], "transition_levels": [{"charges": "+1/0", "above_valence_band_eV": 1.43, "below_conduction_band_eV": 5.52}, {"charges": "0/-1", "above_valence_band_eV": 4.77, "below_conduction_band_eV": 2.18}]}, "ground_state": {"method": "r²SCAN+rVV10", "program": "our DFT code", "energy_above_hull_meV_per_atom": 429, "magnetic_order": "none"}, "notes_on_the_results": {"notes": ["VASP then ran DD-RSH-CAM on three of the defect's structures and on the perfect cell, with the atoms held. Those are the states that were stable in r²SCAN or might become so, and the hybrid hasn't tested any other charge. The valence-band top is the perfect cell's highest level, moved by r²SCAN's step from its k-point to the true top, and the gap of 7.0 eV is DD-RSH-CAM's by our DFT code. DD-RSH-CAM's share of exact exchange falls from 100% at short range to 41% at long range, which is the inverse of the crystal's electronic permittivity, and is half way between at 0.4 Å.", "As the Fermi level rises through the gap, the defect's charge goes from +1 to 0, then −1. (+1/0) lies 1.43 eV above the valence-band top and 5.52 eV below the conduction-band bottom. (0/−1) lies 4.77 eV above the valence-band top and 2.18 eV below the conduction-band bottom.", "Counting from the valence-band top, the study from r²SCAN+rVV10's energies, in HSE06's gap of 4.7 eV, has (+1/0) at 0.49 eV; (0/−1) at 3.25 eV. That puts (+1/0) 4.17 eV and (0/−1) 1.41 eV below HSE06's conduction-band bottom.", "At a charge of +1, one F atom nearby moves 1.4 Å, to lie between two empty sites, and then has 1 C at 1.33 Å, while 3 other F atoms move 1.2 to 1.4 Å, and two C have formed a bond of 1.52 Å. At a charge of 0, with one unpaired electron and 60% of the atoms' spin on two C, one F atom nearby moves 1.4 Å, and then has 1 C at 1.34 Å, while 3 other F atoms move 1.2 to 1.4 Å, and two C have formed a bond of 1.51 Å. At a charge of −1, one F atom nearby moves 1.4 Å, to lie between two empty sites, and then has 1 C at 1.35 Å, while 3 other F atoms move 1.2 to 1.4 Å, and two C have formed a bond of 1.51 Å.", "At a charge of +1, DD-RSH-CAM leaves a force of 1.8 eV/Å, net of any in the perfect cell, on an atom, so that state might gain up to some tenths of an eV by relaxing.", "The remaining notes are on the crystal's structure and ground state.", "Its volume ends 5% smaller than in the measured structure from which it began. The calculation leaves out thermal and zero-point expansion."]}, "run_times": {"this_property": ["Our DFT code, r²SCAN DFPT permittivity and Born charges with their ground state (80 atoms, 12 k-points, further k-points of its own for the field's response): 53 s on 16 vCPUs (Intel Xeon).", "Our DFT code, RPA@r²SCAN dielectric matrix at one q-point with its ground state (80 atoms, 2 k-points, 3,889 empty bands, 100 eV screening cutoff): 11 min on 16 vCPUs (Intel Xeon).", "Our DFT code, DD-RSH-CAM single point (80 atoms, 6 k-points): 4.2 min on 32 vCPUs (Intel Xeon).", "Our DFT code, DD-RSH-CAM's screened stand-in single point with band energies (80 atoms, 6 k-points, bands at 1 k-point): 5.4 min on 32 vCPUs (Intel Xeon).", "Our DFT code, r²SCAN single point, 2 runs (80 atoms): 10 s (12 k-points) and 39 s (48 k-points) on 16 vCPUs (Intel Xeon).", "Our DFT code, r²SCAN single point with band energies, 3 runs (80 atoms): from 29 s (12 k-points, bands at 20 k-points) to 36 s (12 k-points, bands at 46 k-points) on 16 vCPUs (Intel Xeon), summing to 94 s.", "Our DFT code, HSE06 single point with band energies (80 atoms, 6 k-points, bands at 1 k-point): 3.0 min on 32 vCPUs (Intel Xeon).", "Our DFT code, r²SCAN DFPT Γ-point phonons, permittivity and Born charges with their ground state (80 atoms, 12 k-points, further k-points of its own for the field's response): 7.8 min on 16 vCPUs (Intel Xeon).", "pydefect, finite-size charge corrections, 12 runs: 2 to 4 s each on 4 vCPUs (AMD EPYC), summing to 30 s.", "Its runs, timed or not, include those on the perfect crystal, and the semilocal search for the defect's structures."]}}